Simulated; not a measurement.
{"formula": "YRuSn2", "space_group": "Cmcm", "property": "relaxed structure and formation energy", "method": {"name": "r²SCAN", "program": "dft", "known_error": "On alloys and other crystals with few anions or none in our tests, it missed measured formation enthalpies by 0.05 eV per atom and volumes by 1.5% on average. Its competing phases and elements may have used one too. Put on one zero, their energies agreed within 0.13 meV per atom in nine of ten, but about one magnetic run in fifty ended in another state."}, "notes": ["A learned potential took the relaxation's first steps, and DFT finished it. No distortion of lower symmetry was looked for, except any that an order of spins or orbitals brings, so the crystal may be unstable against one.", "The values with spin–orbit coupling rest on a further run, with no atom moved. All the others leave it out.", "The hull is built from a list of measured and predicted phases of these elements, in the same method. Most of those were relaxed by a learned potential and then loosely by DFT, which in a few left the potential's cell as it was.", "In our tests the cohesive energies of 22 transition metals missed by 0.4 eV per atom on average, and a compound carries its elements' errors in proportion.", "The states at the Fermi level are averaged over about 0.1 eV.", "The formation energy is relative to hcp Y (ferromagnetic in r²SCAN, unlike the real metal; the moments lower that metal by about 40 meV per Y atom), hcp Ru and grey Sn.", "Our list of phases has no other structure of this formula, so none was compared.", "r²SCAN puts grey tin, the reference for Sn, about 0.1 eV per atom too far below white tin, the metal (against the real difference in Mehl et al., arXiv:2010.07168). So a metal's formation energy can be about 0.1 eV too high for each Sn atom, as our fit to measured intermetallics also finds, with a wide scatter. That changes its energy above the hull only where elemental Sn is a competing phase."], "structure": {"cell": {"a": 4.343, "b": 10.73, "c": 7.426}, "sites": [["Y", "4c", 0, 0.0715, 0.25], ["Ru", "4c", 0, 0.7903, 0.25], ["Sn", "8f", 0, 0.3584, 0.0464]], "relaxed_in": "r²SCAN", "before_relaxation": {"source": "a calculated one from the Open Quantum Materials Database", "space_group": "Cmcm", "cell": {"a": 4.348, "b": 10.761, "c": 7.5}, "sites": [["Y", "4c", 0, 0.0716, 0.25], ["Ru", "4c", 0, 0.7893, 0.25], ["Sn", "8f", 0, 0.3591, 0.046]]}}, "values": {"formation_energy_eV_per_atom": -0.559, "energy_above_hull_meV_per_atom": 0, "cohesive_energy_eV_per_atom": 4.79, "band_gap_eV": 0.0, "states_at_fermi_level_per_eV_per_atom": 0.38, "unenhanced_sommerfeld_coefficient_mJ_per_K2_per_mol_of_atoms": 0.89, "density_g_per_cm3": 8.2, "volume_Å3_per_atom": 21.63, "magnetic_order": "none", "formation_energy_with_spin_orbit_eV_per_atom": -0.559, "band_gap_with_spin_orbit_eV": 0.0, "states_at_fermi_level_with_spin_orbit_per_eV_per_atom": 0.38, "dimensions_of_bonding": 3, "is_polar": false, "nearest_neighbours_Å": {"Ru–Sn": 2.72, "Y–Ru": 3.02}, "neighbours": {"Y": "3 Ru (1 at 3.02 and 2 at 3.20 Å) and 10 Sn (4 at 3.18, 2 at 3.43 and 4 at 3.50 Å)", "Ru": "6 Sn (2 at 2.72 and 4 at 2.74 Å) and 3 Y (1 at 3.02 and 2 at 3.20 Å)", "Sn": "3 Ru (1 at 2.72 and 2 at 2.74 Å), 4 Sn (1 at 3.02, 1 at 3.12 and 2 at 3.26 Å) and 5 Y (2 at 3.18, 1 at 3.43 and 2 at 3.50 Å)"}, "lowest_mixture_of_other_formulas": [{"formula": "Y7Ru6Sn23", "space_group": "P-3m1", "share_of_atoms": 0.509, "formation_energy_eV_per_atom": -0.485, "structure_is_by_analogy": true}, {"formula": "YRuSn", "space_group": "P4/nmm", "share_of_atoms": 0.439, "formation_energy_eV_per_atom": -0.623, "structure_is_from": "Alexandria"}, {"formula": "YRu4Sn6", "space_group": "I-42m", "share_of_atoms": 0.052, "formation_energy_eV_per_atom": -0.329, "structure_is_from": "the Materials Project"}], "energy_above_that_mixture_meV_per_atom": -21}, "notes_on_the_results": {"notes": ["The relaxed crystal is itself among the listed phases, one from OQMD.", "No lower state came from starting with parallel or opposed spins."]}, "run_times": {"relaxation_and_ground_state": ["The learned potential PET-MAD, first guess at the structure, which DFT may not use (8 atoms): 11 s on 4 vCPUs (Intel Xeon).", "r²SCAN single point, 8 runs (8 atoms): from 12 s (240 k-points, light settings) to 33 s (240 k-points, spin-polarised, light settings) on 4 vCPUs (AMD EPYC), summing to 2.9 min.", "r²SCAN single point, 4 runs (16 atoms, spin-polarised, light settings): from 11 s (120 k-points) to 20 s (128 k-points) on 16 vCPUs (AMD EPYC), summing to 70 s.", "r²SCAN relaxation (8 atoms, 240 k-points, 5 steps): 12 s on 16 vCPUs (AMD EPYC).", "r²SCAN single point with band energies (8 atoms, 300 k-points, bands at 244 k-points): 11 s on 16 vCPUs (AMD EPYC).", "r²SCAN single point with density of states (8 atoms, 108 k-points, 864-point k-mesh for the density of states): 18 s on 4 vCPUs (AMD EPYC).", "r²SCAN+SOC single point with density of states (8 atoms, 108 k-points, 864-point k-mesh for the density of states): 22 s on 16 vCPUs (AMD EPYC).", "Together these used 44 vCPU-minutes."]}}